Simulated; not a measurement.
{"formula": "TaCl3", "space_group": "C2/m", "property": "relaxed structure and ground state", "method": {"name": "r²SCAN-L", "program": "VASP 6.6.1", "in_general": "The crystal is relaxed with density functional theory in VASP, a plane-wave PAW code, using r²SCAN-L, a meta-GGA functional that takes the density's Laplacian in place of the orbitals' kinetic energy, with spin. DFT starts from a learned potential's guess (PET-MAD or PET-OMat) where that lies near the starting structure, and from the starting structure too where the guess goes far. A few collinear magnetic orders are tried wherever a moment survives, and the relaxation keeps the starting symmetry unless such an order lowers it. All this is at 0 K, for perfectly ordered crystals, without zero-point energy, spin–orbit coupling, a Hubbard U or long-range dispersion forces. VASP gives the energies, forces and stresses, and our own optimiser moves the atoms and the cell, with the stress corrected for the finite cutoff. With moments it converges badly in VASP at these settings. In our tests on 16 small magnets a tenth of its runs failed, and only four crystals had a result after four or more hours on 16 CPUs. Four elements that it doesn't take here converged in it to energies that seem too low by over 0.1 eV per atom, and a compound could do the same.", "caveats": ["In our tests this functional took one or more elements, which it isn't run on, to energies that seem too low by over 0.1 eV per atom. A compound could do the same.", "We have no measured structure of TaCl₃. This layered one is hypothetical, and may not be the solid that was measured."]}, "structure": {"cell": {"a": 6.2, "b": 9.868, "c": 6.572, "beta": 105.97}, "sites": [["Ta", "4g", 0, 0.1325, 0], ["Cl", "4i", 0.2511, 0, 0.2746], ["Cl", "8j", 0.2362, 0.3302, 0.2131]], "relaxed_in": "r²SCAN-L", "starting_structure": "a calculated one from the Alexandria database", "before_relaxation": {"space_group": "C2/m", "cell": {"a": 6.27, "b": 9.908, "c": 7.111, "beta": 105.27}, "sites": [["Ta", "4g", 0, 0.1333, 0], ["Cl", "4i", 0.2424, 0, 0.2536], ["Cl", "8j", 0.2338, 0.3306, 0.1957]]}}, "values": {"volume_Å3_per_atom": 24.16, "density_g_per_cm3": 4.94, "formation_energy_eV_per_atom": -1.384, "band_gap_eV": 0.51, "least_direct_gap_eV": 0.54, "magnetic_order": "none"}, "notes_on_the_results": {"notes": ["Relaxed TaCl₃: space group C2/m, 8 atoms in the primitive cell, 24.16 Å³ per atom, 4.94 g/cm³", "Neighbours: Ta has 6 Cl (2 at 2.42, 2 at 2.46 and 2 at 2.60 Å) and 1 Ta at 2.61 Å [TaCl₆ octahedron, angles 80 to 115°]. Cl1 has 2 Ta at 2.42 Å (65° apart). Cl2 has 2 Ta at 2.46 and 2.60 Å (100° apart).", "The strongest bonds, judged by their lengths, form layers, and the shortest contact between those is Cl–Cl at 3.64 Å.", "DFT ends in this structure both from the starting structure and from a learned potential's guess.", "Formation energy: −1.384 eV per atom, from bcc Ta (space group Im-3m) and Cl₂ molecules.", "Magnetism: no moments. No lower state came from starting with parallel or opposed spins.", "Band gap (r²SCAN-L): 0.51 eV, indirect, from the zone-boundary point k = (0, 1, 0) to a point near k = (0.2, 1, 0.4). The least direct gap is 0.54 eV, at the zone-boundary point k = (0, 1, 0). Here k is in the reciprocal axes of the conventional cell."]}, "run_times": {"this_calculation": ["The learned potential PET-MAD, first guess at the structure, which DFT may not use (8 atoms): 10 s on 4 vCPUs (AMD EPYC).", "VASP, r²SCAN-L single point, 4 runs (8 atoms, light settings): from 2.7 min (48 k-points) to 28 min (24 k-points, spin-polarised) on 4 vCPUs (AMD EPYC), summing to 40 min.", "VASP, r²SCAN-L single point, 2 runs (8 atoms, 128 k-points): 2.2 to 2.4 min each on 16 vCPUs (AMD EPYC).", "The learned potential PET-OMat, finite-difference Hessian to precondition DFT's relaxation, 4 runs (8 atoms): 9 to 11 s each on 4 vCPUs (AMD EPYC), summing to 40 s.", "VASP, r²SCAN-L relaxation, 4 runs (8 atoms): from 2.9 min (24 k-points, 3 steps) to 8.2 min (60 k-points, 7 steps) on 16 vCPUs (AMD EPYC), summing to 21 min.", "VASP, r²SCAN-L single point with band energies (8 atoms, 5×5×5 k-mesh, bands at 276 k-points): 6.5 min on 16 vCPUs (AMD EPYC).", "Together these used 11 vCPU-hours."]}}